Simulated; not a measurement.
{"material": "amorphous SiO₂/largely crystalline HfO₂ with an oxide layer of 50% Cs and 50% Nb", "family": "dipole layers between amorphous silica and largely crystalline hafnia", "design": {"dopant": "Cs", "codopant": "Nb", "share": 50}, "added_cations_1e14_per_cm2": {"Cs": 3.63, "Nb": 3.63}, "method": "Learned potentials made this structure. NEP89 quenched the two films, and PET-MAD relaxed them, and then, with every mass set to 25 u, melted the middle of the stack at 5000 K, held it at 3200 K for 4.5 ps, cooled it to 1400 K in 9 ps and then to 100 K, and relaxed it. r²SCAN at 500 eV (PAW, Γ point, dipole correction) then relaxed it for up to 12 steps, towards 0.12 eV/Å. Atoms tagged 0 stayed where the potentials put them, and those tagged 2 moved as one body. The undoped stacks' and crystalline oxides' values were calculated beforehand in the DFT code, with the same PAW files. A threshold shift is the vacuum step of a blank, which is the same stack with a layer of HfO₂, less this stack's.", "check_against_measurements": "This method missed its check: for six elements, differences between mean shifts were 0.32 V off, where 0.25 was allowed and predicting no change gives 0.44. That supports a large change's direction, and not its size. The other quantities are unchecked. No measured shift was compared for Cs. No measured shift was compared for Nb.", "limits": "There is no silicon channel, gate metal or fixed charge, and the layer was put at the interface by hand. The potentials have no explicit long-range electrostatics. PET-MAD's energies favour large dipoles more than r²SCAN's do, so it probably exaggerates differences between layers. The slab's free faces can set its gap. The melt's height is fixed by an assumed volume for each oxide, which the added thickness mostly repeats.", "note": "This is one small glass. Its step scatters from glass to glass by 0.6 to 1.2 V, depending on the layer, so only the mean of many is a prediction. A state's shares are as the DFT code divides it among the atoms, and another division would give other shares.", "zero_of_the_shifts": "The blank only adds HfO₂ to HfO₂, which should shift nothing, yet its vacuum step lies 0.26 ± 0.05 V from that of the stack with no layer, for an unknown cause. So the zero of these shifts is unsure by about that much, and those from the blank were mostly more negative than the measured ones.", "threshold_shift_of_all_cells_V": {"mean": -1.12, "standard_error": 0.103, "cells": 126, "mean_from_the_stack_with_no_layer": -0.86}, "r2SCAN": {"vacuum_step_hafnia_less_silica_eV": -0.344, "slab_gap_eV": 3.565, "highest_filled_state_shares": {"O": 0.94, "Si": 0.0, "Hf": 0.04, "Nb": 0.02, "Cs": 0.0}, "lowest_empty_state_shares": {"O": 0.31, "Si": 0.0, "Hf": 0.05, "Nb": 0.64, "Cs": 0.0}, "threshold_shift_V": -0.951, "largest_force_left_eV_per_angstrom": 0.103, "dopants": {"Cs": {"effective_coordination_number": 6.33, "oxygen_bond_angstrom": 3.176, "share_of_its_oxygens_on_Si": 0.54, "share_of_its_oxygens_on_Hf": 0.42}, "Nb": {"effective_coordination_number": 5.1, "oxygen_bond_angstrom": 1.959, "share_of_its_oxygens_on_Si": 0.19, "share_of_its_oxygens_on_Hf": 0.76}}, "Si_O_Si_bridges": 45, "oxygens_on_one_Si": 6, "O_O_bonds": 0}, "structure_from_the_learned_potentials": {"cell_angstrom": [10.5, 10.5, 30.0], "elements": "O O Si O O O O Si O O O Si O O O Si O Si Si O O O O O O O Si O Si Si O O O Si O O Si O Si O Si O O O O Si O O Si O Si O O O O Si O O Si O O Si Si O O Si Si O Si Si O O O O Hf O O O O O O O O O Hf Hf O Hf Hf O O Hf O Hf O O O Hf O Hf Hf O O O O O O Hf Hf O O O Hf Hf O O Hf O Hf O O Hf O O O Hf O O O O Hf Hf O Hf O O O Hf O O O O Hf Hf O Nb O O Cs O O O Cs O O Nb O Nb Cs Cs O O Nb O", "tags": "10001001100001100100101100100110101011111001100111110011100001001111001122121112221222121112211211212121222122111212121122221221111222112111212111111111111111111111", "positions_angstrom": [[6.511, 9.197, 9.821], [10.329, 9.98, 5.48], [3.38, 1.358, 6.184], [6.757, 5.049, 8.377], [0.244, 9.823, 10.27], [6.169, 8.656, 5.68], [4.841, 9.188, 7.863], [4.854, 9.268, 12.086], [5.746, 4.955, 13.697], [3.032, 5.545, 5.255], [8.821, 7.913, 5.556], [7.364, 7.682, 6.224], [7.902, 3.769, 6.408], [8.218, 7.539, 10.49], [3.446, 1.794, 10.465], [0.332, 0.782, 6.299], [10.494, 8.426, 7.589], [4.296, 2.026, 9.123], [10.331, 9.633, 8.678], [9.469, 2.91, 8.405], [9.198, 3.936, 10.772], [4.723, 3.605, 9.005], [5.942, 4.953, 11.007], [5.424, 0.871, 9.246], [10.488, 4.592, 6.7], [1.016, 7.548, 5.29], [10.366, 3.436, 9.755], [3.54, 8.05, 5.918], [9.413, 3.357, 6.844], [4.574, 5.116, 14.835], [0.174, 0.753, 12.53], [0.295, 0.471, 7.902], [0.82, 2.618, 10.829], [10.304, 8.426, 5.958], [6.311, 8.568, 12.301], [1.853, 0.997, 5.863], [9.735, 0.059, 11.414], [4.283, 6.719, 15.128], [3.951, 1.645, 12.004], [7.362, 3.205, 12.47], [1.037, 2.137, 12.435], [9.912, 2.078, 5.976], [6.963, 6.157, 5.92], [6.994, 2.882, 9.905], [0.823, 4.639, 9.188], [3.625, 4.202, 6.022], [1.872, 6.428, 7.421], [8.785, 9.477, 12.108], [7.779, 8.478, 9.24], [4.192, 9.248, 10.555], [6.115, 4.196, 9.574], [0.814, 3.214, 13.613], [3.558, 1.579, 7.79], [3.666, 2.724, 5.332], [4.912, 0.392, 12.368], [5.136, 9.781, 9.326], [3.826, 8.603, 13.134], [4.324, 0.111, 5.716], [2.386, 6.914, 5.937], [5.187, 4.408, 6.389], [7.48, 7.823, 7.823], [7.891, 8.069, 12.066], [4.714, 9.126, 6.261], [2.556, 3.998, 7.245], [8.763, 1.305, 10.94], [8.095, 2.762, 11.073], [5.949, 4.059, 12.385], [2.562, 1.629, 12.809], [6.7, 4.818, 6.766], [1.29, 4.928, 7.657], [8.415, 7.097, 13.168], [8.741, 9.715, 8.889], [6.289, 5.744, 24.68], [1.039, 8.498, 22.92], [2.802, 3.507, 19.202], [1.031, 5.771, 22.728], [9.685, 1.922, 20.612], [6.386, 1.888, 20.493], [2.407, 10.354, 17.572], [4.543, 8.5, 22.908], [4.542, 0.525, 22.723], [6.289, 0.494, 24.676], [8.418, 4.608, 19.015], [2.787, 5.746, 24.674], [9.792, 9.618, 23.217], [8.037, 1.781, 24.313], [2.796, 4.654, 21.02], [8.038, 7.03, 24.31], [1.261, 0.911, 20.716], [4.164, 2.121, 18.617], [0.878, 4.632, 19.142], [4.539, 1.783, 24.307], [4.538, 3.249, 22.918], [4.686, 0.891, 20.471], [3.736, 1.937, 15.617], [9.789, 8.183, 24.745], [4.529, 9.818, 15.704], [6.381, 8.534, 19.252], [6.287, 8.186, 24.732], [2.562, 8.634, 19.115], [4.539, 7.035, 24.302], [0.886, 7.496, 19.026], [6.287, 2.936, 24.741], [9.686, 7.06, 20.902], [1.035, 3.246, 22.917], [9.786, 5.741, 24.68], [8.045, 8.495, 22.92], [9.66, 8.689, 19.412], [9.784, 4.365, 23.21], [9.786, 2.934, 24.738], [2.64, 7.207, 20.791], [0.848, 10.036, 19.355], [4.424, 6.129, 20.662], [2.785, 4.366, 23.21], [7.936, 9.937, 19.117], [2.792, 8.185, 24.731], [0.412, 0.658, 17.517], [9.792, 0.493, 24.689], [7.932, 0.693, 20.686], [8.122, 7.301, 19.092], [2.786, 2.935, 24.737], [2.792, 9.618, 23.206], [8.044, 0.52, 22.732], [4.54, 5.77, 22.724], [4.153, 5.129, 18.885], [1.037, 1.782, 24.309], [2.793, 0.494, 24.674], [1.648, 8.607, 14.876], [9.629, 9.822, 21.136], [6.231, 9.86, 21.082], [4.096, 0.659, 17.179], [6.289, 4.367, 23.212], [8.035, 3.242, 22.917], [1.036, 7.032, 24.309], [4.435, 7.678, 19.269], [6.164, 7.654, 17.401], [8.036, 5.77, 22.728], [0.938, 6.074, 20.638], [6.455, 4.747, 21.062], [2.877, 9.967, 20.856], [1.034, 0.523, 22.728], [2.94, 2.055, 20.808], [6.295, 9.618, 23.206], [4.627, 6.493, 17.364], [3.054, 7.748, 17.131], [2.201, 2.915, 15.335], [6.344, 7.109, 20.74], [9.898, 9.488, 17.403], [0.674, 6.523, 12.185], [1.181, 2.124, 19.0], [9.724, 4.565, 21.115], [3.192, 4.43, 14.402], [0.318, 6.483, 16.413], [2.178, 3.772, 16.944], [0.938, 1.544, 15.816], [9.855, 3.374, 19.328], [4.996, 10.18, 18.768], [7.974, 5.854, 20.548], [7.907, 3.656, 15.695], [7.722, 9.144, 15.34], [5.198, 4.791, 16.284], [9.426, 2.221, 17.888], [3.386, 8.477, 15.043], [4.768, 2.985, 12.337]]}, "structure_after_r2SCAN": {"cell_angstrom": [10.5, 10.5, 30.0], "elements": "O O Si O O O O Si O O O Si O O O Si O Si Si O O O O O O O Si O Si Si O O O Si O O Si O Si O Si O O O O Si O O Si O Si O O O O Si O O Si O O Si Si O O Si Si O Si Si O O O O Hf O O O O O O O O O Hf Hf O Hf Hf O O Hf O Hf O O O Hf O Hf Hf O O O O O O Hf Hf O O O Hf Hf O O Hf O Hf O O Hf O O O Hf O O O O Hf Hf O Hf O O O Hf O O O O Hf Hf O Nb O O Cs O O O Cs O O Nb O Nb Cs Cs O O Nb O", "tags": "10001001100001100100101100100110101011111001100111110011100001001111001122121112221222121112211211212121222122111212121122221221111222112111212111111111111111111111", "positions_angstrom": [[6.533, 9.251, 9.809], [10.329, 9.98, 5.48], [3.38, 1.358, 6.184], [6.757, 5.049, 8.377], [0.209, 9.798, 10.269], [6.169, 8.656, 5.68], [4.841, 9.188, 7.863], [4.763, 9.252, 12.013], [5.592, 5.051, 13.574], [3.032, 5.545, 5.255], [8.821, 7.913, 5.556], [7.364, 7.682, 6.224], [7.902, 3.769, 6.408], [8.179, 7.531, 10.476], [3.447, 1.755, 10.433], [0.332, 0.782, 6.299], [10.494, 8.426, 7.589], [4.308, 2.029, 9.113], [10.331, 9.633, 8.678], [9.469, 2.91, 8.405], [9.235, 3.927, 10.779], [4.723, 3.605, 9.005], [5.909, 4.991, 10.962], [5.471, 0.91, 9.19], [10.488, 4.592, 6.7], [1.016, 7.548, 5.29], [10.365, 3.419, 9.725], [3.54, 8.05, 5.918], [9.413, 3.357, 6.844], [4.307, 5.216, 14.586], [0.158, 0.72, 12.489], [0.295, 0.471, 7.902], [0.809, 2.499, 10.686], [10.304, 8.426, 5.958], [6.216, 8.538, 12.247], [1.853, 0.997, 5.863], [9.687, 0.039, 11.404], [3.955, 6.798, 14.853], [3.924, 1.641, 11.983], [7.337, 3.281, 12.459], [0.987, 2.11, 12.31], [9.912, 2.078, 5.976], [6.963, 6.157, 5.92], [7.015, 2.912, 9.906], [0.819, 4.64, 9.182], [3.625, 4.202, 6.022], [1.872, 6.428, 7.421], [8.686, 9.486, 12.067], [7.777, 8.493, 9.235], [4.175, 9.291, 10.46], [6.112, 4.2, 9.565], [0.67, 3.275, 13.358], [3.558, 1.579, 7.79], [3.666, 2.724, 5.332], [4.856, 0.37, 12.352], [5.166, 9.826, 9.293], [3.635, 8.574, 12.916], [4.324, 0.111, 5.716], [2.386, 6.914, 5.937], [5.187, 4.408, 6.389], [7.48, 7.823, 7.823], [7.813, 8.064, 12.047], [4.714, 9.126, 6.261], [2.556, 3.998, 7.245], [8.724, 1.315, 10.967], [8.098, 2.791, 11.092], [5.902, 4.097, 12.335], [2.511, 1.672, 12.751], [6.7, 4.818, 6.766], [1.29, 4.928, 7.657], [8.333, 7.11, 13.166], [8.735, 9.725, 8.85], [5.91, 5.831, 24.298], [0.66, 8.585, 22.538], [2.461, 3.627, 18.851], [0.652, 5.857, 22.346], [9.349, 2.001, 20.263], [6.05, 1.986, 20.121], [2.087, 10.432, 17.298], [4.164, 8.587, 22.526], [4.163, 0.612, 22.341], [5.911, 0.581, 24.294], [8.075, 4.677, 18.625], [2.408, 5.832, 24.292], [9.413, 9.705, 22.835], [7.658, 1.868, 23.931], [2.405, 4.775, 20.652], [7.659, 7.117, 23.928], [0.933, 1.035, 20.358], [3.803, 2.218, 18.302], [0.508, 4.713, 18.776], [4.16, 1.87, 23.924], [4.159, 3.336, 22.535], [4.347, 1.011, 20.11], [3.571, 2.136, 15.384], [9.41, 8.27, 24.363], [4.148, 9.953, 15.355], [6.014, 8.637, 18.891], [5.908, 8.272, 24.35], [2.151, 8.737, 18.766], [4.16, 7.122, 23.919], [0.498, 7.575, 18.642], [5.908, 3.022, 24.359], [9.308, 7.148, 20.535], [0.656, 3.333, 22.535], [9.407, 5.828, 24.298], [7.666, 8.582, 22.538], [9.281, 8.762, 19.052], [9.405, 4.452, 22.828], [9.407, 3.02, 24.356], [2.237, 7.331, 20.436], [0.44, 10.142, 19.023], [4.027, 6.274, 20.31], [2.407, 4.453, 22.828], [7.582, 10.023, 18.72], [2.413, 8.272, 24.349], [0.091, 0.745, 17.176], [9.413, 0.58, 24.307], [7.581, 0.77, 20.307], [7.746, 7.369, 18.712], [2.408, 3.021, 24.355], [2.413, 9.704, 22.824], [7.666, 0.606, 22.35], [4.161, 5.857, 22.342], [3.789, 5.255, 18.563], [0.658, 1.868, 23.927], [2.414, 0.58, 24.292], [1.312, 8.707, 14.439], [9.214, 9.878, 20.762], [5.873, 9.956, 20.702], [3.766, 0.751, 16.864], [5.91, 4.453, 22.829], [7.656, 3.329, 22.535], [0.657, 7.119, 23.927], [4.045, 7.825, 18.911], [5.78, 7.774, 17.038], [7.657, 5.856, 22.346], [0.554, 6.165, 20.26], [6.097, 4.826, 20.669], [2.525, 10.084, 20.448], [0.656, 0.61, 22.346], [2.593, 2.179, 20.482], [5.917, 9.705, 22.824], [4.245, 6.612, 17.048], [2.651, 7.852, 16.765], [1.999, 3.041, 15.062], [5.966, 7.198, 20.365], [9.585, 9.576, 17.014], [0.601, 6.4, 12.103], [0.844, 2.232, 18.639], [9.348, 4.645, 20.728], [2.974, 4.518, 14.04], [-0.288, 6.757, 15.944], [1.909, 3.945, 16.644], [0.767, 1.64, 15.529], [9.515, 3.446, 18.975], [4.73, 10.317, 18.387], [7.591, 5.928, 20.159], [7.49, 3.798, 15.686], [7.285, 9.468, 15.141], [4.842, 4.884, 16.063], [9.079, 2.256, 17.552], [3.019, 8.56, 14.789], [4.774, 2.966, 12.281]]}, "run_times": ["melt and quench of 2 cells with the learned potential PET-MAD, 64 runs (164 atoms): 2,175 to 7,073 s each on 4 vCPUs (AMD EPYC, Intel Xeon).", "r²SCAN relaxation, 127 runs (164 atoms): 113 to 1,420 s each on 16 vCPUs (AMD EPYC, Intel Xeon).", "HSE06 single point, 4 runs (164 atoms): 481 to 994 s each on 16 vCPUs (AMD EPYC, Intel Xeon)."]}